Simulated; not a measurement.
{"material": "amorphous Al₅₀Si₃₉Mg₁₁ oxide", "family": "amorphous high-κ oxides", "design": {"base": "Al", "second": "Si", "second_percent": 39, "third": "Mg", "third_percent": 11, "fourth": null, "fourth_percent": 0, "nitrogen": 0}, "nominal_atomic_percent": {"Al": 18.94, "Mg": 4.17, "O": 62.12, "Si": 14.77}, "method": "One cell of this glass, which learned potentials quenched from the melt and DFT then relaxed. One cell's values scatter about the glass's. Springs kept the hot anions from pairing. So fast a quench leaves more disorder than a real glass has, and the composition may really crystallise or unmix. VASP then calculated the cells in r²SCAN+rVV10 at one k-point, without spin. A learned potential proposes how the ions follow a strain or a field, and directions in which it slides are pinned. That can leave one cell's modulus a fifth too high. The moduli are Voigt's averages, an upper bound. Neighbours are counted within 1.32 times the cation's usual distance to its three nearest anions, and their means are over the cations. The mean bond length averages each kind of bond's median. The formation energy is from the elements' crystals and molecules, with no correction. The electrons' responses are plain r²SCAN's. The spectrum is of independent electrons on a finer mesh, with the empty bands raised by HSE06's shift. Tauc's line is fitted where α is 30,000 to 200,000 per cm, and no gap is given where it ends well below the cells' lowest transitions. The index is at 633 nm, from ε∞ in a finite field, with that spectrum's dispersion.", "check_against_measurements": {"summary": "Against measurements on dense films and bulk glasses of oxides and oxynitrides, this method's mean error, and its root-mean-square error in a change, were: density 1% low and 5% (45 cases); Young's modulus 18% low and 21% (29 cases); index 1% high and 3% (34 cases); dielectric constant κ 3% low and 37% (76 cases); Tauc gap 13% low and 23% (31 cases, and 1 with no value). Over amorphous materials of all sorts, they were 1% high and 2% for 50 bond lengths, and 1% high and 13% for 53 coordination numbers. No formation energy or thermal conductivity was compared.", "properties": {"density": {"bar": "met", "least_change_taken_as_resolved": "12%"}, "Young's modulus": {"bar": "missed, with an error in a change of 21% (23% among films), against a bar of 11% and 64% for predicting no change", "least_change_taken_as_resolved": "26%"}, "refractive index": {"bar": "missed, with an error in a change of 4.1% among films, against a bar of 3.5% and 19% for predicting no change", "least_change_taken_as_resolved": "7%"}, "dielectric constant κ": {"bar": "missed, with an error in a change of 37% (45% among films), against a bar of 15% and 90% for predicting no change", "least_change_taken_as_resolved": "57%"}, "Tauc gap": {"bar": "missed, with an error in a change of 23%, against a bar of 9% and 39% for predicting no change", "least_change_taken_as_resolved": "26%"}, "mean bond length": {"bar": "missed, with an error in a change of 2.7% among films, against a bar of 2% and 22% for predicting no change", "least_change_taken_as_resolved": "4%"}, "mean coordination number": {"bar": "missed, with an error in a change of 13% (15% among films), against a bar of 10% and 69% for predicting no change", "least_change_taken_as_resolved": "17%"}}}, "atoms_in_the_cell": {"Al": 18, "Mg": 5, "O": 60, "Si": 14}, "density_g_per_cm3": 2.828, "youngs_modulus_gpa": 103.665, "mean_coordination": 4.378, "mean_bond_length_angstrom": 1.774, "formation_energy_ev_per_atom": -3.072, "static_dielectric_constant": 7.067, "refractive_index": 1.599, "tauc_gap_ev": 5.973, "bulk_modulus_gpa": 75.271, "shear_modulus_gpa": 40.798, "electronic_dielectric_constant": 2.523, "hse06_gap_between_levels_at_gamma_ev": 5.858, "failures": [], "structure_from_the_learned_potential": {"cubic_cell_side_angstrom": 10.495, "positions_angstrom": {"Al": [[8.257, 0.248, 6.506], [4.636, 7.991, 10.24], [0.046, 9.294, 7.619], [3.106, 5.654, 1.843], [5.281, 0.312, 7.927], [7.079, 9.701, 9.421], [3.085, 9.357, 6.597], [5.308, 7.714, 7.551], [9.751, 1.988, 1.592], [6.691, 1.388, 1.101], [9.876, 5.583, 4.473], [8.434, 10.408, 3.427], [8.396, 7.37, 7.73], [8.741, 7.256, 2.697], [1.705, 0.981, 4.518], [10.425, 0.012, 10.404], [8.786, 2.887, 9.792], [7.803, 8.173, 5.319]], "Mg": [[1.849, 6.809, 6.878], [3.956, 2.778, 0.325], [2.465, 4.005, 7.742], [4.934, 4.731, 5.601], [10.323, 5.311, 0.997]], "O": [[6.244, 0.556, 10.184], [7.122, 0.013, 7.811], [10.003, 3.283, 7.538], [9.962, 0.56, 7.217], [5.805, 4.43, 7.211], [2.898, 1.303, 10.279], [5.65, 8.614, 0.999], [7.042, 3.13, 3.703], [7.089, 7.95, 3.127], [8.104, 2.464, 0.957], [7.734, 9.906, 4.929], [0.346, 3.339, 1.777], [10.044, 1.722, 10.202], [0.93, 6.179, 5.175], [1.028, 10.255, 9.025], [4.424, 6.048, 0.732], [9.062, 1.595, 3.305], [5.722, 4.044, 9.832], [6.804, 7.483, 6.65], [8.736, 6.926, 4.613], [7.056, 10.474, 2.274], [3.045, 10.423, 5.064], [9.317, 3.972, 4.727], [1.439, 8.763, 6.772], [2.961, 8.367, 10.469], [9.834, 5.86, 2.752], [3.368, 0.038, 7.935], [8.78, 9.776, 10.233], [1.565, 4.116, 3.889], [1.682, 2.081, 8.047], [0.17, 0.377, 1.656], [5.088, 2.062, 8.053], [5.176, 1.434, 4.354], [3.755, 7.72, 6.758], [10.0, 7.875, 8.713], [1.047, 5.364, 7.987], [1.706, 8.726, 2.353], [3.031, 5.03, 6.022], [8.882, 7.079, 0.853], [2.89, 3.907, 1.629], [8.156, 1.823, 5.748], [2.191, 1.742, 3.045], [9.428, 8.991, 2.816], [8.985, 8.788, 6.701], [5.331, 9.051, 8.809], [1.005, 2.068, 5.642], [8.934, 5.741, 7.466], [0.506, 10.273, 4.206], [0.29, 8.649, 0.349], [7.657, 7.936, 9.263], [9.645, 4.494, 9.761], [4.983, 6.63, 8.972], [5.092, 9.981, 6.23], [3.108, 6.181, 3.508], [1.624, 6.377, 1.06], [4.983, 9.428, 3.541], [3.329, 4.396, 9.396], [5.35, 2.3, 1.832], [4.618, 3.961, 3.907], [7.596, 2.826, 8.585]], "Si": [[1.698, 7.998, 0.867], [8.413, 2.71, 4.46], [9.181, 8.125, 10.156], [2.247, 5.377, 4.61], [2.314, 0.801, 8.924], [10.035, 4.815, 8.164], [0.317, 1.981, 7.068], [6.12, 9.047, 2.442], [4.679, 10.473, 4.737], [4.614, 5.253, 9.788], [0.45, 9.647, 2.75], [6.103, 3.31, 8.309], [5.489, 2.748, 3.419], [1.767, 3.206, 2.579]]}}, "structure_relaxed_by_dft": {"cubic_cell_side_angstrom": 10.48, "positions_angstrom": {"Al": [[8.246, 0.226, 6.501], [4.645, 7.973, 10.234], [0.036, 9.276, 7.604], [3.118, 5.64, 1.842], [5.263, 0.313, 7.917], [7.058, 9.697, 9.407], [3.079, 9.343, 6.581], [5.3, 7.701, 7.542], [9.748, 1.983, 1.584], [6.68, 1.388, 1.103], [9.876, 5.589, 4.469], [8.447, 10.41, 3.427], [8.373, 7.368, 7.692], [8.728, 7.242, 2.696], [1.678, 0.966, 4.507], [10.403, 0.006, 10.382], [8.776, 2.881, 9.777], [7.748, 8.164, 5.257]], "Mg": [[1.848, 6.81, 6.88], [3.947, 2.759, 0.319], [2.463, 3.995, 7.749], [4.939, 4.731, 5.609], [10.321, 5.284, 1.0]], "O": [[6.215, 0.553, 10.18], [7.097, 0.018, 7.799], [9.986, 3.286, 7.529], [9.94, 0.554, 7.227], [5.812, 4.441, 7.222], [2.875, 1.285, 10.283], [5.662, 8.583, 1.016], [7.056, 3.094, 3.682], [7.069, 7.958, 3.19], [8.097, 2.449, 0.954], [7.713, 9.908, 4.912], [0.352, 3.341, 1.77], [10.039, 1.722, 10.182], [0.938, 6.17, 5.182], [1.019, 10.222, 9.012], [4.436, 6.049, 0.734], [9.087, 1.602, 3.303], [5.744, 4.034, 9.834], [6.781, 7.476, 6.614], [8.742, 6.929, 4.605], [7.057, 10.468, 2.279], [3.022, 10.417, 5.059], [9.304, 3.987, 4.728], [1.432, 8.756, 6.753], [2.963, 8.351, 10.435], [9.85, 5.868, 2.746], [3.36, 0.031, 7.926], [8.757, 9.762, 10.209], [1.578, 4.103, 3.892], [1.675, 2.068, 8.031], [0.166, 0.366, 1.645], [5.068, 2.062, 8.049], [5.137, 1.47, 4.364], [3.747, 7.705, 6.753], [9.972, 7.86, 8.691], [1.051, 5.357, 7.987], [1.717, 8.709, 2.338], [3.037, 5.011, 6.023], [8.821, 7.073, 0.858], [2.903, 3.894, 1.631], [8.18, 1.808, 5.745], [2.176, 1.725, 3.037], [9.4, 8.975, 2.788], [8.953, 8.796, 6.684], [5.318, 9.037, 8.8], [0.975, 2.049, 5.627], [8.916, 5.738, 7.443], [0.482, 10.236, 4.194], [0.277, 8.613, 0.349], [7.631, 7.929, 9.231], [9.62, 4.493, 9.749], [4.991, 6.621, 8.96], [5.074, 9.975, 6.219], [3.101, 6.186, 3.502], [1.634, 6.353, 1.052], [4.953, 9.448, 3.524], [3.349, 4.375, 9.393], [5.339, 2.296, 1.831], [4.656, 4.009, 3.89], [7.592, 2.802, 8.566]], "Si": [[1.701, 7.975, 0.852], [8.426, 2.706, 4.459], [9.147, 8.103, 10.136], [2.255, 5.371, 4.61], [2.301, 0.789, 8.916], [10.017, 4.818, 8.154], [0.3, 1.976, 7.06], [6.113, 9.053, 2.455], [4.654, 0.005, 4.732], [4.635, 5.244, 9.777], [0.448, 9.614, 2.733], [6.1, 3.3, 8.305], [5.491, 2.763, 3.411], [1.771, 3.197, 2.574]]}}, "run_times": ["melt and quench on the learned potential PET-MAD-S 1.6, 6 runs (97 to 103 atoms): 4,091 to 4,625 s each on 4 vCPUs (AMD EPYC, Intel Xeon).", "r²SCAN+rVV10 relaxation in VASP, 6 runs (97 to 103 atoms): 149 to 355 s each on 16 vCPUs (AMD EPYC, Intel Xeon).", "r²SCAN response to a field in VASP, 4 runs (97 to 103 atoms): 546 to 875 s each on 16 vCPUs (AMD EPYC, Intel Xeon).", "r²SCAN+rVV10 force constants in VASP, 4 runs (97 to 103 atoms): 425 to 705 s each on 16 vCPUs (AMD EPYC).", "r²SCAN+rVV10 elastic constants in VASP, 6 runs (97 to 103 atoms): 556 to 1,052 s each on 16 vCPUs (AMD EPYC, Intel Xeon).", "HSE06 levels in VASP, 4 runs (97 to 103 atoms): 86 to 135 s each on 16 vCPUs (AMD EPYC, Intel Xeon).", "r²SCAN optical spectrum in VASP, 4 runs (97 to 103 atoms): 378 to 632 s each on 16 vCPUs (AMD EPYC, Intel Xeon)."]}